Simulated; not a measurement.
{"formula": "Sc2MgIr", "space_group": "P4/mmm", "property": "orbital make-up of the electronic states", "method": {"name": "r²SCAN, with Löwdin's projections of the states", "program": "our DFT code", "known_error": "In our tests on 61 crystals, our DFT code and VASP agreed within 0.05 eV on a centre and 1 point on a share nine times in ten, but another choice of orbitals often changes a share by 10 to 60% of itself, and typically moves a centre by 0.1 eV, or by 0.3 for an early metal's d and 0.7 for a metal's p."}, "notes": ["Our DFT code projects the states on free atoms' orbitals, made orthogonal by Löwdin's method, and our own script averages over energy, so counts and shares are approximate.", "A shell's centre is the mean energy of the middle 80% of its filled states, over all its element's atoms, and its marks are the means around their 10% and 90% points. Its count includes its share of the bonds, so a formally empty shell has one too.", "Energies are from the Fermi level, and states are counted down to −12 eV, or −17 for Sc 3d. A shell may have gaps between its marks, so its centre is a mean and needn't be a level. Weight in a distant band can pull a mark far out, and the centre too.", "Densities of states are of both spins, and are converged to about 5%, except beside narrow peaks and in dips. Those at the Fermi level are averaged over about 0.1 eV, so beside a steep edge they take in its tail.", "The rest of the states lies in shells that aren't named, such as most elements' outer s, or in no orbital, as between the atoms. Most metals' empty p shells aren't projected on, so their neighbours' counts and shares take in part of that weight.", "The d shell of Sc is wide enough to take in part of the neighbours' states, so its weight in the filled states and at the Fermi level can be too high.", "These states are calculated without spin–orbit coupling, which would split Ir 5d."], "structure": {"cell": {"a": 3.283, "c": 7.384}, "sites": [["Sc", "2g", 0, 0, 0.2906], ["Mg", "1c", 0.5, 0.5, 0], ["Ir", "1d", 0.5, 0.5, 0.5]], "relaxed_in": "r²SCAN", "starting_structure": "a calculated one from the Alexandria database"}, "values": {"filled_shells": {"Sc 3d": {"electrons_per_atom": 1.9, "centre_eV": -2.22, "lower_mark_eV": -4.3, "upper_mark_eV": -0.3}, "Ir 5d": {"electrons_per_atom": 8.1, "centre_eV": -3.23, "lower_mark_eV": -4.3, "upper_mark_eV": -1.9}}, "states_at_the_fermi_level_per_eV_per_atom": 0.64, "mean_states_per_eV_per_atom_in_ranges_from_the_fermi_level": {"−1.5 to 0 eV": 0.52, "−0.3 to 0 eV": 0.64, "0 to 0.3 eV": 0.65, "0 to 1.5 eV": 1.05}, "shares_at_the_fermi_level_percent": {"Sc 3d": 48, "Ir 5d": 28, "the rest": 25}, "states_at_the_fermi_level_per_eV_per_atom_of_its_element": {"Sc 3d": 0.62, "Ir 5d": 0.71}}, "ground_state": {"method": "r²SCAN", "program": "our DFT code", "energy_above_hull_meV_per_atom": 51, "magnetic_order": "none"}, "notes_on_the_results": {"notes": ["Within 1.5 eV of the Fermi level the density of states, per eV and atom and averaged over about 0.1 eV, is highest (1.65) at +1.20 eV. Within 1.5 eV of the Fermi level it is lowest (0.39) at the lower end of that range."]}, "run_times": {"this_property": ["Our DFT code, r²SCAN single point with density of states (4 atoms, 605 k-points, 3,600-point k-mesh for the density of states): 14 s on 4 vCPUs (AMD EPYC)."]}}